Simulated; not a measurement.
{"formula": "KN3", "space_group": "I4/mcm", "property": "formation and cohesive energy", "units": {"formation energy": "eV per atom", "cohesive energy": "eV per atom"}, "notes": ["The measured volume is a single paper's, mostly at room temperature, and other papers' can differ from it by 1 or 2%.", "These energies are for 0 K, without zero-point motion, and without spin–orbit coupling unless their method names it.", "The starting structure is a measured one from the Crystallography Open Database, with 8 atoms in the primitive cell.", "A method without structure_from relaxed the crystal itself. Its time sums all of its runs on this crystal, with any search of magnetic orders. A method with structure_from starts from that ground state, whose runs its time leaves out, and so does one with relaxed_again_from, which then relaxes the crystal by its own method. Runs on elements and free atoms, which many crystals share, are mostly left out too. Machines differ, so like runs' times can differ severalfold. K-points are counted before symmetry."], "calculated": {"the local density approximation": [{"method": "LDA", "program": "dft", "notes": ["Its PAW files were made for PBE, and in tests two programs' LDA formation energies typically differed by 0.01 eV per atom, and by 0.02 in oxides."], "values": {"formation energy": -0.403}, "volume_above_measured_percent": -10.1, "vCPU_hours": 0.019, "longest_run": "LDA relaxation (8 atoms, 72 k-points, 6 steps): 8 s on 4 vCPUs (AMD EPYC)"}], "GGAs": [{"method": "BLYP", "program": "dft", "values": {"formation energy": -0.054}, "volume_above_measured_percent": 10.7, "vCPU_hours": 0.022, "longest_run": "BLYP relaxation (8 atoms, 4×4×4 k-mesh, 7 steps): 6 s on 4 vCPUs (AMD EPYC)"}, {"method": "PBE", "program": "dft", "values": {"formation energy": -0.122}, "volume_above_measured_percent": 6.7, "vCPU_hours": 0.013, "longest_run": "PBE single point (8 atoms, 4×4×4 k-mesh, spin-polarised): 4 s on 4 vCPUs (AMD EPYC)"}, {"method": "PBEsol", "program": "dft", "values": {"formation energy": -0.212}, "volume_above_measured_percent": -1.1, "vCPU_hours": 0.016, "longest_run": "PBEsol single point (8 atoms, 4×4×4 k-mesh, spin-polarised): 5 s on 4 vCPUs (AMD EPYC)"}, {"method": "revPBE", "program": "dft", "values": {"formation energy": -0.016}, "volume_above_measured_percent": 17.1, "vCPU_hours": 0.019, "longest_run": "revPBE relaxation (8 atoms, 4×4×4 k-mesh, 7 steps): 6 s on 4 vCPUs (AMD EPYC)"}, {"method": "RPBE", "program": "dft", "values": {"formation energy": -0.02}, "volume_above_measured_percent": 18.9, "vCPU_hours": 0.027, "longest_run": "RPBE relaxation (8 atoms, 4×4×4 k-mesh, 7 steps): 12 s on 4 vCPUs (AMD EPYC)"}], "GGAs with dispersion forces": [{"method": "PBE+D3", "program": "dft", "values": {"formation energy": -0.215}, "volume_above_measured_percent": 0.7, "vCPU_hours": 0.019, "longest_run": "PBE+D3 relaxation (8 atoms, 4×4×4 k-mesh, 4 steps): 6 s on 4 vCPUs (AMD EPYC)"}, {"method": "revPBE+D3", "program": "dft", "values": {"formation energy": -0.186}, "volume_above_measured_percent": 3.8, "vCPU_hours": 0.024, "longest_run": "revPBE+D3 relaxation (8 atoms, 4×4×4 k-mesh, 5 steps): 9 s on 4 vCPUs (AMD EPYC)"}], "meta-GGAs": [{"method": "r²SCAN", "program": "dft", "values": {"formation energy": -0.191, "cohesive energy": 4.0}, "volume_above_measured_percent": -0.3, "vCPU_hours": 0.028, "longest_run": "r²SCAN relaxation (8 atoms, 4×4×4 k-mesh, 4 steps): 9 s on 4 vCPUs (AMD EPYC)"}, {"method": "r²SCAN+D3", "program": "dft", "values": {"formation energy": -0.239}, "volume_above_measured_percent": -2.8, "vCPU_hours": 0.028, "longest_run": "r²SCAN+D3 single point (8 atoms, 4×4×4 k-mesh, spin-polarised): 9 s on 4 vCPUs (Intel Xeon)"}, {"method": "r²SCAN+D4", "program": "dft", "values": {"formation energy": -0.225}, "volume_above_measured_percent": -2.0, "vCPU_hours": 0.029, "longest_run": "r²SCAN+D4 relaxation (8 atoms, 4×4×4 k-mesh, 4 steps): 14 s on 4 vCPUs (AMD EPYC)"}, {"method": "r²SCAN+rVV10", "program": "dft", "values": {"formation energy": -0.246, "cohesive energy": 4.07}, "volume_above_measured_percent": -3.7, "vCPU_hours": 0.048, "longest_run": "r²SCAN+rVV10 relaxation (8 atoms, 4×4×4 k-mesh, 5 steps): 21 s on 4 vCPUs (Intel Xeon)"}], "hybrid functionals": [{"method": "B3LYP", "program": "dft", "values": {"formation energy": -0.035}, "volume_above_measured_percent": 6.6, "vCPU_hours": 0.23, "longest_run": "B3LYP single point with band energies (8 atoms, 45 k-points, bands at 4 k-points): 29 s on 16 vCPUs (AMD EPYC)"}, {"method": "HSE06", "program": "dft", "values": {"formation energy": -0.056}, "volume_above_measured_percent": 3.9, "vCPU_hours": 0.22, "longest_run": "HSE06 relaxation (8 atoms, 3×3×3 k-mesh, 4 steps): 29 s on 16 vCPUs (AMD EPYC)"}, {"method": "HSE06+D3", "program": "dft", "values": {"formation energy": -0.16}, "volume_above_measured_percent": -2.6, "vCPU_hours": 0.15, "longest_run": "r²SCAN+rVV10 relaxation (8 atoms, 4×4×4 k-mesh, 5 steps): 21 s on 4 vCPUs (Intel Xeon)"}, {"method": "HSEsol", "program": "dft", "values": {"formation energy": -0.128}, "volume_above_measured_percent": -1.8, "vCPU_hours": 0.17, "longest_run": "HSEsol single point with band energies (8 atoms, 45 k-points, bands at 4 k-points): 19 s on 16 vCPUs (AMD EPYC)"}, {"method": "PBE0", "program": "dft", "values": {"formation energy": -0.057}, "volume_above_measured_percent": 3.7, "vCPU_hours": 0.17, "longest_run": "PBE0 single point with band energies (8 atoms, 45 k-points, bands at 4 k-points): 19 s on 16 vCPUs (AMD EPYC)"}, {"method": "r²SCAN0", "program": "dft", "values": {"formation energy": -0.112}, "volume_above_measured_percent": -1.2, "vCPU_hours": 0.19, "longest_run": "r²SCAN0 single point with band energies (8 atoms, 45 k-points, bands at 4 k-points): 21 s on 16 vCPUs (AMD EPYC)"}, {"method": "r²SCANh", "program": "dft", "values": {"formation energy": -0.158}, "volume_above_measured_percent": -0.7, "vCPU_hours": 0.13, "longest_run": "r²SCANh single point with band energies (8 atoms, 45 k-points, bands at 4 k-points): 11 s on 16 vCPUs (AMD EPYC)"}]}}